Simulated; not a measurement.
{"formula": "Hg2CdZnS4", "space_group": "I-42m", "property": "point defect", "of": {"defect": "Cd vacancy"}, "method": {"name": "HSE06 supercell at one k-point, with the atoms held where r²SCAN left them after a search in PBEsol, and corrected for its size", "program": "VASP 6.6.1, with our DFT code for the band gap and the permittivities, and pydefect 0.10.1 for the correction"}, "notes": ["Charges from +4 to −2 were calculated, in a supercell of 48 atoms whose images lie 10.8 Å apart. There, at one mean-value k-point, away from Γ, VASP relaxed 25 defect structures with PBEsol, and then, with r²SCAN, the best at each charge that the defect held. A relaxation stops, often at its first step in the second functional, once it is predicted to gain under 4 meV more in the first or 8 meV in the second, and that gain is counted. One that runs out of steps may have up to 50 meV left. The size correction (after Kumagai and Oba) uses a static permittivity of 12.9 to 16.5 by axis.", "VASP then ran HSE06 on seven of the defect's structures and on the perfect cell, with the atoms held. Those are the states that were stable in r²SCAN or might become so, and the hybrid hasn't tested any other charge. The valence-band top is the perfect cell's highest level, moved by r²SCAN's step from its k-point to the true top, and the gap of 1.4 eV is HSE06's by our DFT code. These values leave out spin–orbit coupling, which hardly changes the ground state's gap.", "At a charge of 0 or above, the vacancy's holes can bond the anions around it in many ways. So further starting structures brought those anions together, or moved one towards the empty site. The most promising new structures, if any, were also relaxed in r²SCAN, and count where it finds them clearly lower. A still lower one isn't ruled out.", "Only the nearest neighbours are listed, so longer bonds may be left out."], "caution": "The crystal's structure or ground state is in some doubt; see the notes after the results.", "structure": {"cell": {"a": 5.783, "c": 11.514}, "sites": [["Hg", "4d", 0, 0.5, 0.25], ["Cd", "2a", 0, 0, 0], ["Zn", "2b", 0, 0, 0.5], ["S", "8i", 0.2349, 0.2349, 0.3835]], "relaxed_in": "r²SCAN", "starting_structure": "a calculated one from the Alexandria database"}, "values": {"host_band_gap_eV": 1.37, "stable_charges": [4, 2, 0, -2], "transition_levels": [{"charges": "+4/+2", "above_valence_band_eV": 0.42, "below_conduction_band_eV": 0.95}, {"charges": "+2/0", "above_valence_band_eV": 0.76, "below_conduction_band_eV": 0.61}, {"charges": "0/-2", "above_valence_band_eV": 0.81, "below_conduction_band_eV": 0.56}]}, "ground_state": {"method": "r²SCAN", "program": "our DFT code", "energy_above_hull_meV_per_atom": 24, "magnetic_order": "none"}, "repeats": [{"of": "the study of a defect in HSE06", "report": ["Our DFT code repeated one HSE06 run for each charge that counts, on the structure that was picked from VASP's runs, with its own PAW files. Counting from the valence-band top, it has (+4/+2) at 0.41 eV (0.42 eV); (+2/0) at 0.76 eV (0.76 eV); (0/−2) at 0.79 eV (0.81 eV). VASP's values are in brackets. The gap, the step from the supercell's k-point to the true valence-band top and the permittivity weren't repeated. Our DFT code's orbitals weren't examined, so VASP's runs decide which states count."], "run_times": {"this_calculation": ["Our DFT code, HSE06 single point, 7 runs (1 k-point): from 40 s (48 atoms) to 1.9 min (47 atoms, spin-polarised, charged cell) on 16 vCPUs, summing to 7.5 min.", "pydefect, finite-size charge corrections, 5 runs: 2 s each on 4 vCPUs (Intel Xeon), summing to 10 s.", "Our DFT code, r²SCAN single point with band energies (8 atoms, 5×5×5 k-mesh, bands at 26 k-points): 11 s on 4 vCPUs (AMD EPYC).", "Together these used 2.0 vCPU-hours."]}}], "notes_on_the_results": {"notes": ["As the Fermi level rises through the gap, the defect's charge goes from +4 to +2, then 0, then −2. (+4/+2) lies 0.42 eV above the valence-band top and 0.95 eV below the conduction-band bottom. It takes more than one electron at once (negative U), and there the charge +3 lies 0.32 eV higher. (+2/0) lies 0.76 eV above the valence-band top and 0.61 eV below the conduction-band bottom. It takes more than one electron at once (negative U), and there the charge +1 lies 0.59 eV higher by a hydrogen-like estimate. (0/−2) lies 0.81 eV above the valence-band top and 0.56 eV below the conduction-band bottom. It takes more than one electron at once (negative U), and there the charge −1 lies 0.40 eV higher.", "Counting from the valence-band top, the study from r²SCAN's energies, in the same gap, has (+4/+2) at 0.30 eV; (+2/0) at 0.63 eV; (0/−2) at 0.69 eV.", "At a charge of −2, its 4 nearest S (at first 2.55 Å away) move about 0.2 Å inwards. At a charge of 0, one S atom nearby moves 1.0 Å towards the site, and then has 1 S at 2.10 Å and 1 Zn at 2.42 Å, while one other S atom moves 1.0 Å towards the site. At a charge of +2, one S atom nearby moves 3.0 Å, into the empty site, and then has 2 S at 2.06 to 2.11 Å. At a charge of +4, one S atom nearby moves 2.1 Å, into the empty site, and then has 2 S at 1.97 to 2.12 Å, while one other S atom moves 2.1 Å towards the site, and 4 atoms have between them formed 3 S–S bonds of 1.97 to 2.12 Å.", "The remaining notes are on the crystal's structure and ground state.", "Without spin–orbit coupling, a narrow gap in r²SCAN of a compound of Sb, Te, Hg or Tl can be too wide as well as too narrow."], "on_the_method": {"known_error": "This sort of defect wasn't checked systematically, but donors' levels deeper than 0.1 eV were 0.3 eV from measured ones on average, and anion vacancies' 0.5 eV."}}, "run_times": {"this_property": ["Our DFT code, HSE06 single point (8 atoms, 75 k-points): 32 s on 16 vCPUs (AMD EPYC).", "Our DFT code, r²SCAN single point with band energies (8 atoms, 5×5×5 k-mesh, bands at 4 k-points): 8 s on 4 vCPUs (AMD EPYC).", "Our DFT code, r²SCAN DFPT Γ-point phonons, permittivity and Born charges with their ground state (8 atoms, 200 k-points, further k-points of its own for the field's response): 52 s on 16 vCPUs (AMD EPYC).", "pydefect, finite-size charge corrections, 35 runs: 1 to 3 s each on 4 vCPUs (AMD EPYC), summing to 82 s.", "Its runs, timed or not, include those on the perfect crystal, and the semilocal search for the defect's structures."]}}